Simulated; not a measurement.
{"formula": "Bi5Zr2O12", "space_group": "C2/m", "property": "dielectric response", "method": {"name": "PBEsol perturbation theory, at 0 K", "program": "dft", "known_error": "In our tests of PBEsol on magnetic insulators, nearly all with a U, the electronic permittivity was typically 17% above the measured one (17 crystals, whose mean errors ran from 5 to 40%), and the static one typically 15% off, mostly too high, and at worst by about 43% (19, many measured at room temperature)."}, "notes": ["HSE06, or a U, can also open a gap in a crystal that is really a metal, and an insulator's response then doesn't apply to it.", "The remaining notes are on the crystal's structure and ground state.", "Without a U, r²SCAN can turn an insulating oxide or halide with moments into a metal.", "r²SCAN can give a metal moments that are too large, or that the real one lacks, and can choose the wrong order."], "caution": "Some of these results are doubtful; see the notes after them.", "structure": {"cell": {"a": 13.163, "b": 6.41, "c": 7.316, "beta": 108.74}, "sites": [["Bi", "2a", 0, 0, 0], ["Bi", "4i", 0.2807, 0, 0.1565], ["Bi", "4i", 0.3195, 0, 0.6759], ["Zr", "4h", 0, 0.2456, 0.5], ["O", "4i", 0.0065, 0, 0.6884], ["O", "4i", 0.493, 0, 0.6867], ["O", "8j", 0.1396, 0.222, 0.0993], ["O", "8j", 0.1668, 0.2845, 0.5926]], "relaxed_in": "r²SCAN", "starting_structure": "a calculated one from the Alexandria database"}, "values": {"static_permittivity": null, "electronic_permittivity": null, "ionic_permittivity": null, "refractive_index": null, "principal_refractive_indices": null, "birefringence": null, "reflectance_below_the_gap": null, "electronic_polarisability_Å3_per_formula_unit": null, "static_permittivity_tensor": null, "electronic_permittivity_tensor": null, "born_charges_e": null, "infrared_active_frequencies_cm-1": null, "permittivity_that_each_adds": null, "other_optical_frequencies_cm-1": null, "highest_polar_longitudinal_frequency_cm-1": null}, "ground_state": {"method": "r²SCAN", "program": "dft", "energy_above_hull_meV_per_atom": 95, "magnetic_order": "ferromagnetic", "kind_of_order_is_decided_in_this_method": false}, "notes_on_the_results": {"notes": ["No permittivity is given. In r²SCAN the gap is under 0.3 eV, so the crystal was relaxed again in PBEsol. These results are for that crystal, and the structure that is given is the one from which it began. The new cell is 2.7% smaller. In PBEsol the crystal has no gap, so it screens a steady field completely.", "The crystal has no gap in r²SCAN, and a separate run found one of 0.55 eV in HSE06. Spin–orbit coupling, which is left out, may narrow or close this gap. In our tests on 266 insulators with bismuth, it took 0.45 eV off the gap in the median, and up to 1.7.", "The remaining notes are on the crystal's structure and ground state.", "The magnetic order is undecided, since the lowest states are too close to rank with confidence."]}, "run_times": {"this_property": ["PBEsol single point (19 atoms, 36 k-points, spin-polarised): 23 s on 4 vCPUs (AMD EPYC).", "PBEsol single point, 3 runs (19 atoms, 300 k-points): from 11 s to 33 s (spin-polarised) on 16 vCPUs (AMD EPYC), summing to 68 s.", "PBEsol relaxation (19 atoms, 135 k-points, 8 steps): 18 s on 16 vCPUs (AMD EPYC).", "PBEsol single point with band energies (19 atoms, 180 k-points, bands at 216 k-points): 26 s on 16 vCPUs (AMD EPYC).", "Together these used 31 vCPU-minutes."]}}